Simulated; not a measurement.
{"series": "A molecule breaks one of a surface atom's bonds (the proton's relay: H₂O; the surface: β-Si₃N₄(0001) with 6.0 OH and 6.0 NH per nm²; the site: 1; the bond: to *NH (a back bond); the atom's end groups: (OH); the atom's bonds to the solid: 3)", "what_changes": "the etchant", "about": "These values are gathered from the members' own records, and the series may have further members that aren't given here. A pair of members is compared in the methods that have both. The methods disagree on it if two put it in opposite orders, each by more than any stated margin, and it's otherwise too close to tell if one is within that margin. Signs are counted likewise. A percentage is null where the mean size is within the margin. Agreement between methods doesn't show that they're right.", "quantities": [{"quantity": "the barrier from the lowest earlier minimum on the surface to the saddle, in eV"}, {"quantity": "the largest rise on the whole way from the reactants to the products, any desorption included, in eV"}, {"quantity": "the saddle's energy from the gas, in eV"}, {"quantity": "the adsorption energy, in eV", "methods_and_checks": ["Plane-wave PAW DFT on slabs in VASP 6.6.1, with no zero-point terms. A learned potential proposed the structures, r²SCAN+rVV10 converged them, and any other method is a single point on those. Where 17 saddles from the same search were set against experiments, mostly for small molecules on silicon and metals, r²SCAN+rVV10's energy from the gas was off by 0.38 eV on average (70% of their mean size), and too low in 16. Against seven measured activation energies of eliminations from silanes, halodisilanes and germanes in the gas, r²SCAN+rVV10 with zero-point terms was off by 0.18 eV on average (8%), and missed our mark on the changes between like reactions (0.28 eV off, or about 100% of their mean size). On those molecules ωB97M-V (7%) and CCSD(T) (5%) met our marks. The highest step of one atom's removal didn't predict the measured activation energies of eight whole etches of Si and SiO₂, and missed our mark. Three of those, all by halogens or their atoms, had a stage for which no path to a stable product was found, and the other five were off by 0.8 eV on average (about 80%). These checks, and any counts of repeated searches, are from calculations in our DFT code, another code. The quickest 26 of 28 steps that were searched afresh in both codes had the same sort of outcome, though in one a search found only a part of the path. Their r²SCAN+rVV10 barriers and other energies differed by a mean 0.018 eV (under 2%), and by at most 0.05 eV but for two reaction energies (0.13 and 0.28 eV), whose searches probably found different products. The other 2 weren't compared. RPBE has no dispersion term, so can put a state that dispersion binds, as it does a large adsorbed molecule, far too high. The methods' agreement is therefore also counted without it. A value “on a cluster” is a hybrid's on the slab, corrected to the named method on a cluster that is cut from it, and so isn't independent of that hybrid's."], "members": [{"member": "HF", "note": "Its own record lists a doubt. The bond may stay as a dative one, so this is an addition across it.", "r²SCAN+rVV10": -1.31, "CCSD(T) on a cluster": -1.14, "HSE06-D3(BJ)": -1.17, "rev-vdW-DF2": -1.18, "RPBE": -0.53, "ωB97M-V on a cluster": -1.18}, {"member": "H₂O", "note": "Its own record lists a doubt. The bond may stay as a dative one, so this is an addition across it.", "r²SCAN+rVV10": -1.33, "CCSD(T) on a cluster": -1.12, "HSE06-D3(BJ)": -1.21, "rev-vdW-DF2": -1.2, "RPBE": -0.51, "ωB97M-V on a cluster": -1.17}], "agreement": {"margin": 0.03, "all methods but CCSD(T) on a cluster and RPBE and ωB97M-V on a cluster": {"on_each_member's_sign": {"agree": 2, "disagree": 0}, "on_each_pair's_order": {"agree": 0, "disagree": 0, "too_close_to_tell": 1}}, "all methods": {"on_each_member's_sign": {"agree": 2, "disagree": 0}, "on_each_pair's_order": {"agree": 0, "disagree": 0, "too_close_to_tell": 1}}, "HSE06-D3(BJ) against r²SCAN+rVV10": {"on_each_member's_sign": {"agree": 2, "disagree": 0}, "on_each_pair's_order": {"agree": 0, "disagree": 0, "too_close_to_tell": 1}, "mean_difference": 0.13, "mean_absolute_difference_as_percent_of_the_mean_size": 9.8, "mean_absolute_difference_in_changes_between_members_as_percent_of_their_mean_size": null}, "rev-vdW-DF2 against r²SCAN+rVV10": {"on_each_member's_sign": {"agree": 2, "disagree": 0}, "on_each_pair's_order": {"agree": 0, "disagree": 0, "too_close_to_tell": 1}, "mean_difference": 0.13, "mean_absolute_difference_as_percent_of_the_mean_size": 9.8, "mean_absolute_difference_in_changes_between_members_as_percent_of_their_mean_size": null}, "CCSD(T) on a cluster against r²SCAN+rVV10": {"on_each_member's_sign": {"agree": 2, "disagree": 0}, "on_each_pair's_order": {"agree": 0, "disagree": 0, "too_close_to_tell": 1}, "mean_difference": 0.19, "mean_absolute_difference_as_percent_of_the_mean_size": 14.4, "mean_absolute_difference_in_changes_between_members_as_percent_of_their_mean_size": null}, "RPBE against r²SCAN+rVV10": {"on_each_member's_sign": {"agree": 2, "disagree": 0}, "on_each_pair's_order": {"agree": 0, "disagree": 0, "too_close_to_tell": 1}, "mean_difference": 0.8, "mean_absolute_difference_as_percent_of_the_mean_size": 60.6, "mean_absolute_difference_in_changes_between_members_as_percent_of_their_mean_size": null}, "ωB97M-V on a cluster against r²SCAN+rVV10": {"on_each_member's_sign": {"agree": 2, "disagree": 0}, "on_each_pair's_order": {"agree": 0, "disagree": 0, "too_close_to_tell": 1}, "mean_difference": 0.145, "mean_absolute_difference_as_percent_of_the_mean_size": 11.0, "mean_absolute_difference_in_changes_between_members_as_percent_of_their_mean_size": null}}}, {"quantity": "the reaction energy, in eV", "methods_and_checks": ["Plane-wave PAW DFT on slabs in VASP 6.6.1, with no zero-point terms. A learned potential proposed the structures, r²SCAN+rVV10 converged them, and any other method is a single point on those. Where 17 saddles from the same search were set against experiments, mostly for small molecules on silicon and metals, r²SCAN+rVV10's energy from the gas was off by 0.38 eV on average (70% of their mean size), and too low in 16. Against seven measured activation energies of eliminations from silanes, halodisilanes and germanes in the gas, r²SCAN+rVV10 with zero-point terms was off by 0.18 eV on average (8%), and missed our mark on the changes between like reactions (0.28 eV off, or about 100% of their mean size). On those molecules ωB97M-V (7%) and CCSD(T) (5%) met our marks. The highest step of one atom's removal didn't predict the measured activation energies of eight whole etches of Si and SiO₂, and missed our mark. Three of those, all by halogens or their atoms, had a stage for which no path to a stable product was found, and the other five were off by 0.8 eV on average (about 80%). These checks, and any counts of repeated searches, are from calculations in our DFT code, another code. The quickest 26 of 28 steps that were searched afresh in both codes had the same sort of outcome, though in one a search found only a part of the path. Their r²SCAN+rVV10 barriers and other energies differed by a mean 0.018 eV (under 2%), and by at most 0.05 eV but for two reaction energies (0.13 and 0.28 eV), whose searches probably found different products. The other 2 weren't compared. RPBE has no dispersion term, so can put a state that dispersion binds, as it does a large adsorbed molecule, far too high. The methods' agreement is therefore also counted without it. A value “on a cluster” is a hybrid's on the slab, corrected to the named method on a cluster that is cut from it, and so isn't independent of that hybrid's."], "members": [{"member": "HF", "note": "Its own record lists a doubt. The bond may stay as a dative one, so this is an addition across it. It's to the lowest product found. The path's own is +0.59 eV in r²SCAN+rVV10. ", "r²SCAN+rVV10": 0.22, "HSE06-D3(BJ)": 0.41, "rev-vdW-DF2": 0.3, "RPBE": 0.84}, {"member": "H₂O", "note": "Its own record lists a doubt. The bond may stay as a dative one, so this is an addition across it. It's to the lowest product found. The path's own is +1.00 eV in r²SCAN+rVV10.", "r²SCAN+rVV10": 0.89, "HSE06-D3(BJ)": 1.02, "rev-vdW-DF2": 0.91, "RPBE": 1.66}], "agreement": {"margin": 0.03, "all methods but RPBE": {"on_each_member's_sign": {"agree": 2, "disagree": 0}, "on_each_pair's_order": {"agree": 1, "disagree": 0}}, "all methods": {"on_each_member's_sign": {"agree": 2, "disagree": 0}, "on_each_pair's_order": {"agree": 1, "disagree": 0}}, "HSE06-D3(BJ) against r²SCAN+rVV10": {"on_each_member's_sign": {"agree": 2, "disagree": 0}, "on_each_pair's_order": {"agree": 1, "disagree": 0}, "mean_difference": 0.16, "mean_absolute_difference_as_percent_of_the_mean_size": 28.8, "mean_absolute_difference_in_changes_between_members_as_percent_of_their_mean_size": 9.0}, "rev-vdW-DF2 against r²SCAN+rVV10": {"on_each_member's_sign": {"agree": 2, "disagree": 0}, "on_each_pair's_order": {"agree": 1, "disagree": 0}, "mean_difference": 0.05, "mean_absolute_difference_as_percent_of_the_mean_size": 9.0, "mean_absolute_difference_in_changes_between_members_as_percent_of_their_mean_size": 9.0}, "RPBE against r²SCAN+rVV10": {"on_each_member's_sign": {"agree": 2, "disagree": 0}, "on_each_pair's_order": {"agree": 1, "disagree": 0}, "mean_difference": 0.695, "mean_absolute_difference_as_percent_of_the_mean_size": 125.2, "mean_absolute_difference_in_changes_between_members_as_percent_of_their_mean_size": 22.4}}}]}